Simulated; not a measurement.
{"material": "amorphous Al₈₄Ta₁₆ oxide", "family": "amorphous high-κ oxides", "design": {"base": "Al", "second": "Ta", "second_percent": 16, "third": null, "third_percent": 0, "fourth": null, "fourth_percent": 0, "nitrogen": 0}, "nominal_atomic_percent": {"Al": 31.58, "O": 62.41, "Ta": 6.02}, "method": "One cell of this glass, which learned potentials quenched from the melt and DFT then relaxed. One cell's values scatter about the glass's. Springs kept the hot anions from pairing. So fast a quench leaves more disorder than a real glass has, and the composition may really crystallise or unmix. VASP then calculated the cells in r²SCAN+rVV10 at one k-point, without spin. A cell counts as relaxed if no force is over 0.15 eV/Å. A learned potential proposes how the ions follow a strain or a field, and directions in which it slides are pinned. That can leave one cell's modulus a fifth too high. The moduli are Voigt's averages, an upper bound. Neighbours are counted within 1.32 times the cation's usual distance to its three nearest anions, and their means are over the cations. The mean bond length averages each kind of bond's median. The formation energy is from the elements' crystals and molecules, whose runs had their own cutoff and k-meshes, with no correction. The electrons' responses are plain r²SCAN's. The spectrum is of independent electrons on a finer mesh, with the empty bands raised by HSE06's shift. Tauc's line is fitted where α is 30,000 to 200,000 per cm, and no gap is given where it ends well below the cells' lowest transitions. The index is at 633 nm, from ε∞ in a finite field, with that spectrum's dispersion.", "check_against_measurements": {"summary": "Against measurements on dense films and bulk glasses of oxides and oxynitrides, this method's mean error, and its root-mean-square error in a change, were: density 1% low and 5% (45 cases); Young's modulus 18% low and 21% (29 cases); index 1% high and 3% (34 cases); dielectric constant κ 3% low and 37% (76 cases); Tauc gap 13% low and 23% (31 cases, and 1 with no value). Over amorphous materials of all sorts, they were 1% high and 2% for 50 bond lengths, and 1% high and 13% for 53 coordination numbers. No formation energy or thermal conductivity was compared.", "properties": {"density": {"bar": "met", "least_change_taken_as_resolved": "12%"}, "Young's modulus": {"bar": "missed, with an error in a change of 21% (23% among films), against a bar of 11% and 64% for predicting no change", "least_change_taken_as_resolved": "26%"}, "refractive index": {"bar": "missed, with an error in a change of 4.1% among films, against a bar of 3.5% and 19% for predicting no change", "least_change_taken_as_resolved": "7%"}, "dielectric constant κ": {"bar": "missed, with an error in a change of 37% (45% among films), against a bar of 15% and 90% for predicting no change", "least_change_taken_as_resolved": "57%"}, "Tauc gap": {"bar": "missed, with an error in a change of 23%, against a bar of 9% and 39% for predicting no change", "least_change_taken_as_resolved": "26%"}, "mean bond length": {"bar": "missed, with an error in a change of 2.7% among films, against a bar of 2% and 22% for predicting no change", "least_change_taken_as_resolved": "4%"}, "mean coordination number": {"bar": "missed, with an error in a change of 13% (15% among films), against a bar of 10% and 69% for predicting no change", "least_change_taken_as_resolved": "17%"}}}, "atoms_in_the_cell": {"Al": 32, "O": 63, "Ta": 6}, "density_g_per_cm3": 4.549, "youngs_modulus_gpa": 154.061, "mean_coordination": 5.0, "mean_bond_length_angstrom": 1.86, "formation_energy_ev_per_atom": -3.172, "bulk_modulus_gpa": 110.922, "shear_modulus_gpa": 60.725, "failures": [], "structure_from_the_learned_potential": {"cubic_cell_side_angstrom": 10.296, "positions_angstrom": {"Al": [[9.689, 2.116, 2.114], [1.623, 0.839, 4.087], [8.766, 5.178, 1.754], [8.369, 5.268, 5.453], [2.238, 3.085, 1.948], [6.209, 6.868, 0.663], [6.727, 10.267, 9.844], [1.051, 7.569, 1.989], [7.835, 7.776, 8.552], [5.897, 7.585, 5.22], [7.15, 2.174, 7.103], [5.009, 6.789, 8.182], [4.233, 8.427, 2.699], [3.919, 8.843, 10.261], [7.713, 9.92, 5.948], [0.35, 4.773, 3.503], [0.72, 1.923, 9.543], [5.277, 0.986, 2.058], [4.921, 3.826, 8.621], [4.897, 4.212, 1.987], [5.308, 0.532, 4.665], [2.966, 3.063, 4.953], [3.332, 5.753, 0.309], [3.983, 1.84, 7.095], [5.279, 9.57, 7.384], [2.209, 4.565, 7.857], [7.37, 2.962, 3.594], [8.655, 8.36, 1.095], [1.918, 9.825, 7.328], [5.799, 4.477, 5.914], [9.284, 10.138, 3.337], [3.67, 1.686, 0.104]], "O": [[7.179, 1.287, 8.759], [0.087, 8.3, 0.605], [9.84, 4.157, 6.345], [8.876, 4.655, 3.754], [0.941, 5.798, 8.174], [3.866, 7.169, 9.471], [8.623, 1.271, 6.454], [5.304, 8.259, 1.273], [5.323, 9.456, 9.121], [8.909, 4.641, 10.172], [7.848, 6.707, 1.37], [4.15, 2.14, 8.85], [6.468, 6.893, 9.201], [4.42, 2.546, 1.47], [0.866, 0.953, 7.992], [8.206, 3.323, 1.714], [3.992, 1.604, 5.334], [0.923, 2.012, 5.294], [6.113, 1.605, 3.54], [9.178, 9.532, 5.056], [7.425, 8.822, 7.258], [9.597, 1.769, 0.263], [6.424, 9.203, 4.798], [6.224, 3.726, 9.813], [6.656, 1.183, 0.839], [1.675, 6.434, 0.221], [6.656, 6.017, 5.251], [2.77, 8.07, 1.811], [2.625, 2.172, 3.401], [1.672, 9.842, 5.35], [6.156, 0.614, 6.414], [3.071, 4.649, 1.856], [3.349, 4.568, 9.231], [9.529, 6.713, 5.349], [8.433, 3.167, 8.207], [0.855, 8.352, 7.195], [0.189, 8.571, 3.258], [5.004, 7.904, 6.784], [2.753, 3.211, 6.801], [4.464, 7.273, 4.116], [5.514, 2.953, 7.098], [4.44, 10.074, 3.272], [7.897, 8.968, 9.916], [5.249, 5.223, 7.498], [2.009, 2.147, 0.406], [8.684, 1.656, 3.522], [7.295, 3.502, 5.504], [2.19, 9.092, 9.204], [6.236, 4.208, 3.011], [1.76, 7.12, 4.351], [8.094, 5.697, 7.294], [3.632, 0.043, 7.276], [8.156, 9.482, 2.25], [9.369, 7.033, 8.951], [4.059, 0.161, 0.771], [2.893, 5.975, 6.723], [5.048, 5.611, 0.924], [4.284, 4.384, 4.884], [0.479, 0.723, 2.748], [1.83, 4.554, 4.484], [0.668, 3.378, 8.465], [0.54, 3.455, 2.307], [0.087, 6.032, 2.277]], "Ta": [[9.432, 4.996, 8.343], [0.95, 7.577, 9.223], [0.321, 8.182, 5.181], [7.739, 2.731, 10.123], [10.185, 2.328, 6.756], [3.119, 5.995, 4.944]]}}, "structure_relaxed_by_dft": {"cubic_cell_side_angstrom": 10.258, "positions_angstrom": {"Al": [[9.654, 2.097, 2.107], [1.66, 0.812, 4.048], [8.71, 5.144, 1.753], [8.337, 5.234, 5.445], [2.218, 3.095, 1.942], [6.184, 6.85, 0.661], [6.694, 10.209, 9.817], [1.058, 7.525, 1.979], [7.799, 7.716, 8.506], [5.879, 7.553, 5.184], [7.138, 2.17, 7.075], [4.963, 6.762, 8.142], [4.223, 8.41, 2.68], [3.875, 8.821, 10.228], [7.693, 9.886, 5.922], [0.333, 4.767, 3.499], [0.717, 1.913, 9.508], [5.253, 1.0, 2.061], [4.902, 3.808, 8.592], [4.88, 4.214, 1.993], [5.292, 0.54, 4.652], [2.931, 3.037, 4.934], [3.307, 5.734, 0.317], [3.976, 1.818, 7.067], [5.29, 9.523, 7.35], [2.203, 4.552, 7.822], [7.36, 2.969, 3.577], [8.619, 8.326, 1.1], [1.924, 9.779, 7.309], [5.775, 4.45, 5.893], [9.265, 10.093, 3.322], [3.654, 1.688, 0.11]], "O": [[7.157, 1.269, 8.73], [0.087, 8.287, 0.605], [9.818, 4.154, 6.328], [8.823, 4.615, 3.742], [0.95, 5.777, 8.171], [3.806, 7.147, 9.42], [8.609, 1.258, 6.431], [5.294, 8.243, 1.261], [5.289, 9.417, 9.089], [8.873, 4.611, 10.151], [7.81, 6.683, 1.368], [4.136, 2.124, 8.816], [6.42, 6.86, 9.161], [4.411, 2.558, 1.459], [0.885, 0.958, 7.953], [8.159, 3.285, 1.722], [3.966, 1.591, 5.31], [0.954, 1.994, 5.252], [6.093, 1.622, 3.531], [9.155, 9.479, 5.04], [7.374, 8.801, 7.241], [9.559, 1.749, 0.26], [6.409, 9.17, 4.773], [6.191, 3.722, 9.794], [6.628, 1.173, 0.84], [1.649, 6.403, 0.274], [6.63, 5.986, 5.231], [2.767, 8.074, 1.778], [2.628, 2.168, 3.369], [1.691, 9.783, 5.324], [6.141, 0.624, 6.381], [3.055, 4.656, 1.88], [3.333, 4.547, 9.205], [9.52, 6.652, 5.316], [8.383, 3.166, 8.173], [0.85, 8.317, 7.181], [0.185, 8.546, 3.231], [4.982, 7.866, 6.741], [2.735, 3.193, 6.784], [4.458, 7.243, 4.074], [5.497, 2.935, 7.071], [4.418, 10.048, 3.269], [7.863, 8.913, 9.875], [5.213, 5.199, 7.464], [1.999, 2.165, 0.403], [8.666, 1.64, 3.532], [7.28, 3.487, 5.499], [2.188, 9.092, 9.18], [6.223, 4.228, 3.011], [1.755, 7.08, 4.259], [8.061, 5.708, 7.271], [3.636, 0.027, 7.239], [8.117, 9.461, 2.24], [9.337, 6.996, 8.936], [4.04, 0.17, 0.784], [2.871, 5.964, 6.68], [5.017, 5.605, 0.924], [4.26, 4.351, 4.86], [0.496, 0.717, 2.72], [1.81, 4.525, 4.467], [0.654, 3.368, 8.433], [0.524, 3.451, 2.302], [0.055, 6.016, 2.274]], "Ta": [[9.396, 4.979, 8.325], [0.955, 7.556, 9.211], [0.338, 8.137, 5.151], [7.698, 2.706, 10.088], [10.174, 2.315, 6.716], [3.113, 5.96, 4.896]]}}, "run_times": ["melt and quench on the learned potential PET-MAD-S 1.6 (with VASP's single points, to correct its pressure), 6 runs (101 atoms): 4,633 to 6,693 s each on 4 vCPUs (AMD EPYC).", "r²SCAN+rVV10 relaxation in VASP, 6 runs (101 atoms): 295 to 551 s each on 16 vCPUs (AMD EPYC).", "r²SCAN response to a field in VASP, 4 runs (101 atoms): 773 to 1,557 s each on 16 vCPUs (AMD EPYC, Intel Xeon).", "r²SCAN+rVV10 force constants in VASP, 4 runs (101 atoms): 485 to 791 s each on 16 vCPUs (AMD EPYC).", "r²SCAN+rVV10 elastic constants in VASP, 6 runs (101 atoms): 489 to 1,296 s each on 16 vCPUs (AMD EPYC, Intel Xeon).", "HSE06 levels in VASP, 4 runs (101 atoms): 134 to 227 s each on 16 vCPUs (AMD EPYC, Intel Xeon).", "r²SCAN optical spectrum in VASP, 4 runs (101 atoms): 430 to 636 s each on 16 vCPUs (AMD EPYC)."]}